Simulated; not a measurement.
{"title": "A matched pair for the selective deposition of Mo: MoO₂Cl₂, with SiMe₃(NMe₂) as the inhibitor, on Mo(110) and on H-terminated SiC", "precursor": "MoO₂Cl₂ [dichlorodioxomolybdenum]", "inhibitor": "SiMe₃(NMe₂) [(dimethylamino)trimethylsilane]", "co-reactant": "H₂ [hydrogen]", "series": ["Selective deposition: MoO₂Cl₂ [dichlorodioxomolybdenum], after SiMe₃(NMe₂) [(dimethylamino)trimethylsilane], on two surfaces. The first is bare Mo(110), and the second is each member in turn"], "method": "Plane-wave PAW DFT, on periodic slabs. Learned potentials quenched any glass and proposed the poses and paths, and r²SCAN+rVV10 refined the lowest, so it gives the structures, bond lengths and charges. The other functionals' energies are single points on those structures, with hybrids only where the slab has a gap. A lower pose or path may exist, and only a few sorts of first reaction were searched. On a layer those were up to three sorts at what is left of the surface, and one attack on the inhibitor.", "known_errors": "Such calculations failed our test of whether they predict a measured selectivity. A kinetic rule, which we fixed beforehand, turned their energies into a call of growth on one surface, on the other, or with no selectivity. It was right for 22 of 50 published cases (44%), where always saying “no selectivity” is right for 25. Of the 25 selective cases it got 6 and had 3 backwards, and it called 9 of the other 25 selective. Where all the functionals agreed it was right for 19 of 38. On 24 further cases it got 11, as does that same guess. This tests the slabs, the energies and that rule together, and says nothing of any one energy's accuracy. The simpler comparisons of rates that are given here weren't tested themselves, and neither they nor the methods' agreement should be read as a forecast of whether or where a film grows. Each surface is one small, ideal patch, which is taken to stay as it is. A rate is that of the most reactive site that was found, however scarce, so a face with few such sites can seem as reactive as one with many. Steps, grain boundaries, dirt, later reactions, the precursor's decomposition in the gas and the growth of nuclei are left out, so a ratio of first steps' rates isn't a film's selectivity. This method's transition states missed our check against measurements: r²SCAN+rVV10 put 18 of 19, mostly of small molecules on silicon and metals, lower against the gas than experiments do, and was off by 0.38 eV on average (76% of their mean size, or 3.7 decades in a rate at 250 °C), and rev-vdW-DF2 by 0.30 eV (59%). A second check judged r²SCAN+rVV10's mean errors by pass marks that we fixed beforehand. Its measurements are mostly of small molecules, and its desorptions mostly of weakly bound ones, near 200 K. The 55 free-energy barriers to desorption from metals were 22% off, mostly too high, which passes, but is no better than guessing one value for all (rev-vdW-DF2 was 30% off, mostly too low, and misses). Without Au and Ag r²SCAN+rVV10's error is 32%, which would miss. The 31 on bare oxides and graphite were 18% off, which passes (rev-vdW-DF2 was 29% off, and misses). The 20 prefactors of desorption were 1.5 decades off, mostly too high, which only just passes, but is no better than guessing one value for all. The 16 free-energy barriers to a first reaction on metals were 26% off, mostly too low, which misses (rev-vdW-DF2 was 26% off, mostly too low, and misses). The 14 free-energy barriers to a layer's decomposition on metals were 51% off, mostly too high, which misses, and is no better than guessing one value for all (rev-vdW-DF2 was 50% off, and misses). The worst was four times too high, in a perfect layer that left its fragments no free site, and 3 more layers gave no value. The 10 chances that a precursor reacts at a collision were 4.2 decades off, too high in 8, which misses, and is no better than guessing one value for all (rev-vdW-DF2 was 4.0 decades off, too high in 8, and misses). About half of those references are our estimates from the dose that saturates a face, whereas the calculation is for its best site. The 12 chances that H₂ or CH₄ reacts at a collision with a metal were 1.6 decades off, too high in 12, which passes (rev-vdW-DF2 was 1.0 decades off, too high in 10, and passes). The 43 full layers' densities were 27% off, which misses. On metals the outcome was right for 42 of 43 molecules that react on heating, and 18 of 27 that leave whole, which misses. Another 5 of its slowest cases hadn't ended. No rate was checked for a precursor of Mo, Ru or Hf, on a native oxide, or for any precursor on a layer.", "definitions": "Energies are electronic ones, in eV, with no zero-point term. A binding energy, a top and a reaction energy count from the surface and the molecule apart, and are negative where they lie lower. A reaction's top is its highest saddle, or what stands in for one, and its products may lie higher still. Its barrier is that top above the whole molecule's bound state, as it's given. No barrier was searched between that state and the gas or a path's start, so the desorption barrier is taken as the binding's size. A reaction's values are those of the site where its path was followed, and its product may lie lower at another. A table of the fastest reaction's rates takes each method's own fastest at each temperature. But on a layer each reaction's way in from the gas was followed too, and gives the top where it's the harder step. A layer's loss counts from the intact layer, with any co-reactant apart. It's that of one of the better-held molecules, so a weaker one may go sooner, and the last ones later. A method that has no value for it is given r²SCAN+rVV10's in the fates. Those and the uptakes are a freshly dosed layer's, before any co-reactant. A star marks what is bound to the surface, and ·H a molecule or ligand that has taken up a hydrogen.", "rates": {"about": "Rates are by transition-state theory, from each named method's energies on r²SCAN+rVV10's structures, with a value for each temperature. The spread is the range of the methods' logarithms. rev-vdW-DF2 and optB88-vdW are close kin, so their agreement shows little. Gases are ideal, with their translation, rigid rotation, symmetry number and spin. Calculated vibrations are r²SCAN+rVV10's harmonic ones, of the whole molecule and of the surface's light atoms that it engages. A small imaginary one counts as real, and any under 50 cm⁻¹ is raised to that. Vibrations from the clean face are r²SCAN+rVV10's harmonic ones for the same sort of state without the inhibitor, so they leave out any entropy that crowding takes. Estimated vibrations come from a rule of ours, which turns a gas's rigid motions into soft vibrations and is fitted to calculated ones, so their prefactors are only typical ones. On 919 calculated states, most of them outside that fit, it misses the free energy's thermal part by 12% on average (about 13-fold in a rate at 280 °C), and by far more with bulky ligands, so it's shifted to match a like calculated state where there is one. Every site is taken to cover 0.2 nm², to match the calculated one, to ignore its neighbours and to trap each molecule that strikes it while it's empty. Desorption follows from that by detailed balance. “At once” marks a constant over kT/h, about 10¹³ s⁻¹, where this theory fails and no spread is given. A reaction's rate is how fast an unreacted site is converted for good, if that were its only reaction. A product can fall back until its by-product leaves, or until a further step uses it up, which is assumed to take a second. Only the time that a site spends unreacted is counted, so a rate can exceed that step's. A reaction with no barrier, whose product lies below the bound molecule, is taken straight from the gas, with no wait as that molecule, so its rate is an upper limit. A layer's group that leaves as a molecule counts as lost only once it's in the gas. An H atom that splits off an arriving molecule on a metal is assumed not to return. The rate includes the wait for a molecule, so it can't exceed the collisions, and methods that all reach that limit may still differ on the barrier. Tunnelling, other conformers and a weakly bound molecule's free gliding are left out, so the spread isn't the whole error. These are single steps on an ideal face, and not rates of growth.", "celsius": [250, 400, 550], "pressures_Pa": {"precursor": 10, "inhibitor": 100, "co-reactant": 100}}, "surfaces": {"Mo(110)": {"is": "bare Mo(110)", "work_function_eV": {"r²SCAN+rVV10": 4.74}}, "H-terminated SiC": {"is": "4H-SiC(0001), with one H on each top Si atom", "note": "It ends on a hexagonally stacked bilayer, which is one of this polytype's two sorts of terrace.", "slab's_band_edges_from_the_vacuum_eV": {"r²SCAN+rVV10": {"highest_filled": -6.14, "lowest_empty": -3.3}, "HSE06-D3(BJ)": {"highest_filled": -6.51, "lowest_empty": -3.08}}}}, "precursor_on_the_clean_surfaces": {"Mo(110)": {"cell": "1.12 nm², 64 atoms before the gas, 3×3 k-points and 540 eV", "doubts": ["Some of these results are doubtful; see the notes after them."], "whole_molecule": {"held_by": "4 bonds between its Mo and the face's Mo, 4 bonds between its O and the face's Mo and 5 bonds between its Cl and the face's Mo", "shortest_distances_Å": {"its Mo to the face's Mo": 2.39, "its O to the face's Mo": 1.91, "its Cl to the face's Mo": 2.51}, "its_most_stretched_bond": "Mo–Cl, by 27%", "bader_charge_of_the_bound_molecule_e": -2.42, "binding_energy_eV": {"r²SCAN+rVV10": -5.06, "rev-vdW-DF2": -4.54, "optB88-vdW": -4.52, "spread": "0.54 eV (11%)"}, "vibrations": "calculated", "desorption": {"log10_prefactor_per_second_at_400_C": 17.6, "log10_rate_constant_per_second": {"r²SCAN+rVV10": [-30.1, -19.5, -12.7], "rev-vdW-DF2": [-25.1, -15.5, -9.5], "optB88-vdW": [-24.9, -15.4, -9.4], "spread": [5.2, 4.1, 3.3]}}}, "fastest_reaction_by_r²SCAN+rVV10_at_400_C": {"equation": "MoO₂Cl₂ → MoO₂Cl* + Cl*", "doubts": ["Some of these results are doubtful; see the notes after them."], "sort": "scission of its Mo–Cl bond", "bader_charge_of_the_gas's_atoms_at_its_end_e": -2.71, "vibrations": "calculated", "notes_on_the_results": {"doubts": ["No barrier was found on the path to its product, so its rate is an upper limit.", "Its reaction energy is that of a lower form of the product, to which no way was calculated."]}}, "log10_rate_of_the_fastest_reaction_per_site_per_second": {"r²SCAN+rVV10": [4.2, 4.2, 4.1], "rev-vdW-DF2": [4.2, 4.2, 4.1], "optB88-vdW": [4.2, 4.2, 4.1], "spread": [0.0, 0.0, 0.0]}, "other_reactions": [{"equation": "MoO₂Cl₂ → MoOCl* + O* + Cl*, in which further bonds part too", "doubts": ["Some of these results are doubtful; see the notes after them."], "r²SCAN+rVV10": {"top_eV": -5.16}, "notes_on_the_results": {"doubts": ["Another proposed path, which might be lower, came to nothing in DFT.", "One of its bonds parts where no saddle was located, so its saddle is that of another stage.", "Bonds other than its own changed too, and the energies include that."]}}], "notes_on_the_results": {"doubts": ["The bound molecule has a bond far longer than in the gas (Mo–Cl, by 27%), so it's only loosely called whole.", "The single point of the bound molecule has a force of 0.18 eV/Å, where the run that made its structure had 0.02. That run had no spin, and the single point has moments."]}}, "H-terminated SiC": {"cell": "0.98 nm², 120 atoms before the gas, 1×1 k-points and 540 eV", "whole_molecule": {"held_by": "no bond or hydrogen bond, going by distances", "shortest_distances_Å": {"its Mo to the face's H": 3.11}, "bader_charge_of_the_bound_molecule_e": -0.02, "binding_energy_eV": {"r²SCAN+rVV10": -0.29, "rev-vdW-DF2": -0.28, "optB88-vdW": -0.39, "HSE06-D3(BJ)": -0.49, "ωB97M-V": -0.36, "spread": "0.21 eV (72%)"}, "vibrations": "calculated", "desorption": {"log10_rate_constant_per_second": {"r²SCAN+rVV10": ["at once", "at once", "at once"], "rev-vdW-DF2": ["at once", "at once", "at once"], "optB88-vdW": ["at once", "at once", "at once"], "HSE06-D3(BJ)": [12.6, "at once", "at once"], "ωB97M-V": ["at once", "at once", "at once"]}}}, "fastest_reaction_by_r²SCAN+rVV10_at_400_C": {"equation": "Si–H* + MoO₂Cl₂ → Si–(MoO₂Cl₂·H)*", "doubts": ["Some of these results are doubtful; see the notes after them."], "sort": "addition of the face's Si–H to its oxo ligand", "lengths_at_its_top_Å": {"Si–H, parting": 1.7, "H–Mo, forming": 1.89, "O–Si, forming": 2.13}, "bader_charge_of_the_gas's_atoms_at_its_end_e": -0.67, "barrier_eV": {"r²SCAN+rVV10": 1.11, "rev-vdW-DF2": 1.12, "optB88-vdW": 1.16, "HSE06-D3(BJ)": 1.04, "ωB97M-V": 1.2, "spread": "0.16 eV (14%)"}, "top_eV": {"r²SCAN+rVV10": 0.81, "rev-vdW-DF2": 0.85, "optB88-vdW": 0.77, "HSE06-D3(BJ)": 0.54, "ωB97M-V": 0.85, "spread": "0.31 eV (38%)"}, "reaction_energy_eV": {"r²SCAN+rVV10": -0.76, "rev-vdW-DF2": -0.61, "optB88-vdW": -0.74, "HSE06-D3(BJ)": -1.04, "ωB97M-V": -0.9, "spread": "0.43 eV (57%)"}, "vibrations": "calculated", "log10_prefactor_per_second_at_400_C": 11.6, "notes_on_the_results": {"doubts": ["By r²SCAN+rVV10 at 400 °C its product mostly falls back, so its rate rests on the assumed further step, and would be higher if that is quicker."]}}, "log10_rate_of_the_fastest_reaction_per_site_per_second": {"r²SCAN+rVV10": [-9.1, -8.2, -9.0], "rev-vdW-DF2": [-9.5, -9.3, -8.9], "optB88-vdW": [-8.7, -8.4, -8.5], "HSE06-D3(BJ)": [-6.5, -6.1, -7.0], "ωB97M-V": [-9.4, -7.6, -8.2], "spread": [3.0, 3.2, 2.0]}, "other_reactions": [{"equation": "Si–H* + MoO₂Cl₂ → Si–Cl* + MoHO₂Cl", "r²SCAN+rVV10": {"top_eV": 1.32, "reaction_energy_with_the_by_product_in_the_gas_eV": 0.41}}, {"equation": "Si–H* + MoO₂Cl₂ → Si–MoO₂Cl* + HCl", "doubts": ["Some of these results are doubtful; see the notes after them."], "r²SCAN+rVV10": {"top_eV": 2.34, "reaction_energy_with_the_by_product_in_the_gas_eV": 1.31}, "notes_on_the_results": {"doubts": ["Another proposed path, which might be lower, came to nothing in DFT."]}}]}}, "inhibitor_on_the_clean_surfaces": {"Mo(110)": {"cell": "1.12 nm², 64 atoms before the gas, 3×3 k-points and 510 eV", "whole_molecule": {"held_by": "1 bond between its N and the face's Mo", "shortest_distances_Å": {"its N to the face's Mo": 2.45}, "its_most_stretched_bond": "Si–N, by 5%", "bader_charge_of_the_bound_molecule_e": -0.12, "binding_energy_eV": {"r²SCAN+rVV10": -1.33, "rev-vdW-DF2": -1.1, "optB88-vdW": -1.15, "spread": "0.23 eV (17%)"}, "vibrations": "calculated", "desorption": {"log10_prefactor_per_second_at_400_C": 18.3, "log10_rate_constant_per_second": {"r²SCAN+rVV10": [6.1, 8.9, 10.6], "rev-vdW-DF2": [8.4, 10.6, 12.0], "optB88-vdW": [7.9, 10.3, 11.7], "spread": [2.3, 1.7, 1.4]}}}, "fastest_reaction_by_r²SCAN+rVV10_at_400_C": {"equation": "SiMe₃(NMe₂) → C₅H₁₄NSi* + H*, by C–H scission", "doubts": ["Some of these results are doubtful; see the notes after them."], "sort": "scission of one of its C–H bonds", "lengths_at_its_top_Å": {"C–H, parting": 1.43}, "bader_charge_of_the_gas's_atoms_at_its_end_e": -1.11, "barrier_eV": {"r²SCAN+rVV10": 0.41, "rev-vdW-DF2": 0.4, "optB88-vdW": 0.48, "spread": "0.08 eV (20%)"}, "top_eV": {"r²SCAN+rVV10": -0.92, "rev-vdW-DF2": -0.7, "optB88-vdW": -0.67, "spread": "0.25 eV (27%)"}, "vibrations": "calculated", "log10_prefactor_per_second_at_400_C": 12.0, "notes_on_the_results": {"doubts": ["By r²SCAN+rVV10 at 400 °C its H could return within a second, so its rate holds only if that H is carried off.", "Its reaction energy is that of a lower form of the product, to which no way was calculated."]}}, "log10_rate_of_the_fastest_reaction_per_site_per_second": {"r²SCAN+rVV10": [5.3, 5.2, 4.7], "rev-vdW-DF2": [5.3, 4.4, 3.5], "optB88-vdW": [5.2, 4.2, 3.3], "spread": [0.1, 1.0, 1.4]}, "other_reactions": [{"equation": "SiMe₃(NMe₂) → SiC₄H₁₂N* + CH₃*", "doubts": ["Some of these results are doubtful; see the notes after them."], "r²SCAN+rVV10": {"top_eV": -0.85}, "notes_on_the_results": {"doubts": ["At 400 °C its product mostly falls back.", "Its reaction energy is that of a lower form of the product, to which no way was calculated."]}}, {"equation": "SiMe₃(NMe₂) → SiMe₃* + NMe₂*", "doubts": ["Some of these results are doubtful; see the notes after them."], "notes_on_the_results": {"doubts": ["No path was found.", "On its path the molecule comes near its periodic image, so the values include that contact."]}}]}, "H-terminated SiC": {"cell": "0.98 nm², 120 atoms before the gas, 1×1 k-points and 510 eV", "whole_molecule": {"held_by": "no bond or hydrogen bond, going by distances", "shortest_distances_Å": {"its N to the face's H": 2.72}, "bader_charge_of_the_bound_molecule_e": -0.01, "binding_energy_eV": {"r²SCAN+rVV10": -0.41, "rev-vdW-DF2": -0.41, "optB88-vdW": -0.58, "HSE06-D3(BJ)": -0.56, "ωB97M-V": -0.52, "spread": "0.17 eV (41%)"}, "vibrations": "calculated", "desorption": {"log10_rate_constant_per_second": {"r²SCAN+rVV10": ["at once", "at once", "at once"], "rev-vdW-DF2": ["at once", "at once", "at once"], "optB88-vdW": [12.0, 13.0, "at once"], "HSE06-D3(BJ)": [12.2, 13.1, "at once"], "ωB97M-V": [12.5, "at once", "at once"]}}}, "fastest_reaction_by_r²SCAN+rVV10_at_400_C": {"equation": "Si–H* + SiMe₃(NMe₂) → Si–SiMe₃* + HNMe₂", "sort": "exchange of its NMe₂ with the face's Si–H", "lengths_at_its_top_Å": {"Si–H, parting": 3.04, "H–N, forming": 1.02, "Si–Si, forming": 3.15}, "barrier_eV": {"r²SCAN+rVV10": 2.74, "rev-vdW-DF2": 2.62, "optB88-vdW": 2.68, "HSE06-D3(BJ)": 2.71, "ωB97M-V": 2.89, "spread": "0.27 eV (10%)"}, "top_eV": {"r²SCAN+rVV10": 2.33, "rev-vdW-DF2": 2.2, "optB88-vdW": 2.1, "HSE06-D3(BJ)": 2.16, "ωB97M-V": 2.36, "spread": "0.26 eV (11%)"}, "reaction_energy_with_the_by_product_in_the_gas_eV": {"r²SCAN+rVV10": 0.83, "rev-vdW-DF2": 0.76, "optB88-vdW": 0.73, "HSE06-D3(BJ)": 0.52, "ωB97M-V": 0.78, "spread": "0.31 eV (37%)"}, "desorption_barrier_of_the_by_product_eV": {"r²SCAN+rVV10": 0.3, "rev-vdW-DF2": 0.29, "optB88-vdW": 0.4, "HSE06-D3(BJ)": 0.35, "ωB97M-V": 0.35, "spread": "0.11 eV (37%)"}, "vibrations": "calculated", "log10_prefactor_per_second_at_400_C": 9.8}, "log10_rate_of_the_fastest_reaction_per_site_per_second": {"r²SCAN+rVV10": [-26.2, -20.7, -17.2], "rev-vdW-DF2": [-25.0, -19.7, -16.4], "optB88-vdW": [-24.0, -19.0, -15.7], "HSE06-D3(BJ)": [-24.5, -19.4, -16.1], "ωB97M-V": [-26.6, -21.0, -17.4], "spread": [2.6, 2.0, 1.7]}, "other_reactions": [{"equation": "Si–H* + SiMe₃(NMe₂) → Si–NMe₂* + SiHMe₃", "r²SCAN+rVV10": {"top_eV": 2.97, "reaction_energy_with_the_by_product_in_the_gas_eV": 0.35}}]}}, "inhibitor_layers": {"Mo(110)": {"form": "a layer of SiC₅H₁₄N from SiMe₃(NMe₂), held by C–Mo and N–Mo bonds (SiMe₃(NMe₂) → SiC₅H₁₄N* + ½ H₂)", "molecules_in_the_cell": 3, "molecules_per_nm2": 2.0, "height_Å": 5.5, "bonds_to_the_face": {"C–Mo": {"for_each_molecule": 2.3, "mean_Å": 2.36}, "N–Mo": {"for_each_molecule": 1.0, "mean_Å": 2.44}}, "share_of_the_face_hidden_from_above": 0.82, "widest_opening_from_above_Å": 1.9, "widest_opening_with_one_missing_Å": 7.2, "energy_of_adding_the_first_eV": {"r²SCAN+rVV10": -1.64, "rev-vdW-DF2": -1.46, "optB88-vdW": -1.42, "spread": "0.22 eV (13%)"}, "loss_by_heat": {"equation": "C₅H₁₄NSi* → CH₂* + C₄H₁₂NSi*", "doubts": ["Only the scission of one of each molecule's Si–C bonds was searched. Its other bonds may part far sooner.", "Some of these results are doubtful; see the notes after them."], "top_eV": {"r²SCAN+rVV10": 0.28, "rev-vdW-DF2": 0.26, "optB88-vdW": 0.36, "spread": "0.10 eV (36%)"}, "vibrations": "calculated and estimated", "log10_rate_of_crossing_its_top_per_molecule_per_second": {"r²SCAN+rVV10": [10.1, 10.6, 11.0], "rev-vdW-DF2": [10.3, 10.8, 11.1], "optB88-vdW": [9.4, 10.1, 10.5], "spread": [0.9, 0.7, 0.6]}, "notes_on_the_results": {"doubts": ["By r²SCAN+rVV10 at 400 °C its product mostly falls back, so its rate of crossing is an upper limit on its decomposing by this path.", "In C₅H₁₄NSi* → CH₂* + C₄H₁₂NSi* nothing was followed to the gas. Its products lie where the path ended, which may be far above their lowest places. So the molecule may decompose nearly as fast as it crosses that top."]}}, "loss_by_H₂": {"equation": "C₅H₁₄NSi* + H₂ → SiMe₃(NMe₂) + H*", "doubts": ["Some of these results are doubtful; see the notes after them."], "reaction_energy_with_the_by_product_in_the_gas_eV": {"r²SCAN+rVV10": 0.46, "rev-vdW-DF2": 0.46, "optB88-vdW": 0.58, "spread": "0.12 eV (26%)"}, "vibrations": "calculated", "notes_on_the_results": {"doubts": ["Its path passes through a minimum at -1.47 eV in r²SCAN+rVV10, and its rate includes the wait there, with another state's vibrations standing in for that minimum's.", "This is of H₂'s binding. The bound molecule has a bond far longer than in the gas (H–H, by 25%), so it's only loosely called whole.", "The layer is crowded, in that its weakest molecule gains 0.4 eV less than a lone one in r²SCAN+rVV10. Any one molecule's loss can relieve that, so a fast loss may only thin the layer."]}}}, "H-terminated SiC": {"no_layer": "No layer was built, since by r²SCAN+rVV10 the whole molecule leaves within a second even at 100 °C, and no reaction that was found would leave a lasting product within an hour at 1 kPa and up to 400 °C."}}, "precursor_on_a_layer_with_one_molecule_missing": {"Mo(110)": {"note": "These take the layer as given, though r²SCAN+rVV10 doesn't show it to stay at 250 or 400 or 550 °C.", "cell": "1.54 nm², with 130 atoms in the slab and its layer, 2×2 k-points and a cutoff of 540 eV", "not_searched": ["No further reaction was searched, since in the learned potential the precursor reacts freely with the face itself."], "whole_molecule": {"held_by": "bonding of its Mo to the face's Mo, bonding of its O to the face's Mo and bonding of its Cl to the face's Mo", "shortest_distances_Å": {"its Mo to the face's Mo": 2.47}, "height_of_its_Mo_above_the_undisturbed_layer's_highest_heavy_atom_Å": -2.9, "bader_charge_of_the_bound_molecule_e": -2.63, "binding_energy_eV": {"r²SCAN+rVV10": -5.57, "rev-vdW-DF2": -5.04, "optB88-vdW": -5.07, "spread": "0.53 eV (10%)"}, "vibrations": "estimated", "desorption": {"log10_prefactor_per_second_at_400_C": 18.2, "log10_rate_constant_per_second": {"r²SCAN+rVV10": [-34.4, -22.7, -15.3], "rev-vdW-DF2": [-29.3, -18.7, -12.0], "optB88-vdW": [-29.6, -18.9, -12.2], "spread": [5.1, 4.0, 3.3]}}}, "fastest_reaction_by_r²SCAN+rVV10_at_400_C": {"equation": "MoO₂Cl₂ → MoO₂Cl* + Cl*", "doubts": ["Some of these results are doubtful; see the notes after them."], "sort": "scission of its Mo–Cl bond", "vibrations": "from the clean face and estimated", "notes_on_the_results": {"doubts": ["No barrier was found on the path to its product. By r²SCAN+rVV10 at 400 °C its product mostly falls back, so its rate rests on the assumed further step, and would be higher if that is quicker, as when its parts move apart on the metal or one of them desorbs.", "That nothing hinders its way from the gas is the learned potential's finding alone."]}}, "log10_rate_of_the_fastest_reaction_per_site_per_second": {"r²SCAN+rVV10": [-1.2, -1.0, -0.8], "rev-vdW-DF2": [-1.2, -0.9, -0.8], "optB88-vdW": [-1.1, -0.8, -0.7], "spread": [0.1, 0.2, 0.1]}}}, "comparison": {"about": "These are calculated steps on ideal slabs, and no forecast of whether or where a film grows, even where the methods agree. A rule that we built on such steps called 22 of 50 published cases of selective deposition rightly (44%), where always saying “no selectivity” gets 25. What follows comes from the same states as the rates above. The precursor's uptake is how often an empty site gains it for at least a second. Where the bound molecule stays that long, every collision is assumed to count, less any that a calculated saddle before that state turns back. Otherwise it's the collisions times the chance of its likeliest reaction that leaves its central atom there. It has a range where a product can fall back or carry that atom off, or where the whole molecule, if it ignored its neighbours, would fill most sites but leaves within a second, as the further step that uses that state up takes a second or no time. Where r²SCAN+rVV10 has a by-product leave within that second, its calculated exit is the further step, and gives no range. By our own criterion the inhibitor stays where a lone molecule takes the layer's form within 100 s at 100 Pa, and then can't return to the gas within a second. A form that loses an H to a metal, or an acidic one to a bare metallic nitride's N or a metal's adsorbed O (whose hop to the metal is assumed), stays instead unless it's over 0.2 eV uphill in free energy, with that H adsorbed or gone as H₂ at 0.1 Pa, and always where we lack the H's energy. The layer is then taken to be complete, unless heat removes one of its molecules, or takes one over the top of a scission on a metal (other than a β hydrogen's), within a second, which may only thin it, and the precursor then has no rate. Nor has it where a form that wouldn't last crosses such a top, or loses one of two fragments other than H, sooner than it returns to the gas. Otherwise, where no form stays the surface is taken to be clean, though a few molecules may still break there, and where only another form does, whose layer wasn't calculated, the precursor has no rate. A layer is full by our own cut-off on what a further molecule gains, and a missing molecule's site is as it was before the inhibitor came. Further bonds, cross-links and reactions of a molecule's leftover ligands are left out, and only a few sorts of loss were searched. A form that has given off a by-product is assumed not to return, though on a hydroxylated oxide it might, by taking a neighbouring OH's proton.", "the_inhibitor's_fate": {"Mo(110)": {"note": "These leave out a possible way of decomposing, which wasn't searched.", "r²SCAN+rVV10": ["thins or decomposes", "thins or decomposes", "thins or decomposes"], "rev-vdW-DF2": ["thins or decomposes", "thins or decomposes", "thins or decomposes"], "optB88-vdW": ["thins or decomposes", "thins or decomposes", "thins or decomposes"]}, "H-terminated SiC": {"r²SCAN+rVV10": ["reacts too slowly to stay", "reacts too slowly to stay", "reacts too slowly to stay"], "rev-vdW-DF2": ["reacts too slowly to stay", "reacts too slowly to stay", "reacts too slowly to stay"], "optB88-vdW": ["reacts too slowly to stay", "reacts too slowly to stay", "reacts too slowly to stay"], "HSE06-D3(BJ)": ["reacts too slowly to stay", "reacts too slowly to stay", "reacts too slowly to stay"], "ωB97M-V": ["reacts too slowly to stay", "reacts too slowly to stay", "reacts too slowly to stay"]}}, "log10_of_the_precursor's_uptake_on_Mo(110)_over_that_on_H-terminated SiC": {"without the inhibitor": {"r²SCAN+rVV10": [13.3, "11.3 to 12.4", "10.1 to 13.2"], "rev-vdW-DF2": [13.7, "11.6 to 13.5", "10.3 to 14.1"], "optB88-vdW": [12.9, "11.0 to 12.5", "9.8 to 13.3"], "spread": [0.8, 1.1, 0.9]}}, "at_400_C": {"without the inhibitor": "By r²SCAN+rVV10, on Mo(110) the precursor binds by 5.1 eV and stays, and is assumed to be taken up at every collision, which is an upper limit, as any barrier on its way in is left out. On Mo(110) its bound state already has a bond far longer than in the gas, and so is partly reacted. On H-terminated SiC the precursor is taken up by reacting (Si–H* + MoO₂Cl₂ → Si–(MoO₂Cl₂·H)*), at about 10^-8 s⁻¹, or at about 10^-7 s⁻¹ if that product, which can fall back, is used up at once. Its calculated uptake is at least tenfold faster on Mo(110) by all 3 methods."}}, "run_times": {"about": "Measured hours of all the calculations that this pair draws on, most of which other records share. A card is a GPU.", "programs": ["dft", "dft", "PET-MAD-S 1.6.0", "simple-dftd3 1.7"], "r²SCAN+rVV10": {"core_hours": 1302.76}, "rev-vdW-DF2": {"core_hours": 115.76}, "optB88-vdW": {"core_hours": 111.44}, "HSE06-D3(BJ)": {"core_hours": 21.66}, "ωB97M-V": {"core_hours": 127.26, "card_hours": 0.01}, "searches, and other runs": {"core_hours": 397.41, "card_hours": 0.2}}}